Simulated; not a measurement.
{"material": "amorphous Cu₇₅Zr₂₅", "nominal_atomic_percent": {"Cu": 75.0, "Zr": 25.0}, "how_its_cells_were_made": "The learned potential PET-MAD-S 1.6 cooled 6 melts of about 100 atoms (starting temperature 1700 to 1800 K) at 13 to 14 K/ps, with its pressure corrected to DFT's, to 45% of their starting temperature, and then to 300 K in a few ps. VASP, in r²SCAN at one k-point, without spin, then relaxed each glass's atoms and volume at 0 K. So fast a quench leaves more disorder than a real glass has, and the composition may really crystallise or unmix.", "cells": 6, "density": {"method": "The volume that VASP's r²SCAN gave after the learned potential's quench.", "known_error": "Against 31 measured amorphous metals it was 3% high on average, and its root-mean-square error in a change was 9%.", "g_per_cm3": 8.11}, "resistivity": {"method": "Calculated by the Kubo–Greenwood formula, in r²SCAN without spin, by our plane-wave PAW DFT code, at 500 eV on a shifted 3×3×3 mesh. The formula's delta function is broadened to a half-width of 0.1 eV at 1/e of its height. The cells' conductivities are averaged over the axes and then over the cells. The structure is VASP's relaxed one, with no thermal motion, so the temperature enters only by the Fermi function. Spin–orbit coupling, localisation beyond the cell, and a real sample's impurities, voids and surfaces are left out.", "known_error": "It narrowly missed our bar on 93 measured amorphous metals with under 40% of Mn, Fe and Co. It was about 10% low on average, and the root-mean-square error of the logarithm was 26% (32% among films), against 53% for one constant. By a split made afterwards, the 71 that are based on transition metals give 21% against 28%, with 83% of clearly different pairs in the right order, where our bar is 85%. All ten that measure over 300 µΩ cm came out at 0.4 to 0.7 of that. Only one of the 93 held nitrogen, and none was a boride or phosphide of an early transition metal.", "numerical_tests": "In tests on other cells, a 4×4×4 mesh moved seven resistivities by −2 to +7%. In PBEsol, 200 atoms moved three glasses' by about 1%, and raised a better conductor's by 19%. Our own sum on VASP's matrix elements agreed within 3% in three cells, in r²SCAN and PBEsol.", "cautions": ["Some of these results are doubtful; see the notes after them."], "at_300_k_microohm_cm": 163.0, "its_standard_error_over_the_cells": 3.0, "by_cell_microohm_cm": {"1": 166.0, "2": 160.0, "3": 163.0, "4": 172.0, "5": 150.0, "6": 171.0}, "at_other_broadenings_microohm_cm": {"0.05 eV": 170.0, "0.2 eV": 155.0, "0.4 eV": 152.0}, "notes_on_the_results": {"cautions": ["In cell 5, Bragg reflections are stronger than in most of our glasses, and such partial order can lower the resistivity.", "Among the checked alloys that were calculated at 100 to 200 µΩ cm, one constant did as well as this method (22%), so a small difference from another such alloy may not be real."]}}, "thermal_conductivity": {"method": "The electrons' part is from the same Kubo–Greenwood sums, in r²SCAN without spin, by our plane-wave PAW DFT code. The vibrations' part is by the harmonic theory of Allen and Feldman, in r²SCAN without spin, by our plane-wave PAW DFT code. That relaxed the atoms of cells 1 and 2 again, and found the force constants by perturbation theory, at 500 eV and Γ with the levels smeared by 0.2 eV. They were interpolated to 4×4×4 wavevectors, and the theory's delta function was given a standard deviation of 0.51 meV. The structure is frozen at every temperature. Anharmonicity and the long free paths of sound waves are left out.", "known_error": "It failed our check on 17 totals from laboratories, with a root-mean-square error of the logarithm of 44%, against 42% for a guess from one resistivity for all. Without one paper's three Fe–Sn films, whose values are indirect, those are 27 and 39%. By a split made afterwards, the seven non-magnetic ones, all bulk glasses of Zr or Pd, give 9 and 15%, but are too few to judge by. The electrons' part has the resistivity's error. In five non-magnetic glasses the vibrations' part was 0.4 to 0.8 of what the measured total leaves after the Wiedemann–Franz law. Only room temperature was compared.", "total_at_300_k_w_per_m_k": 5.31, "electrons_part_at_300_k_w_per_m_k": 4.58, "their_lorenz_number_v2_per_k2": 2.49e-08, "vibrations_part_at_300_k_w_per_m_k": 0.73, "total_by_temperature_w_per_m_k": {"100 K": 2.06, "150 K": 2.91, "200 K": 3.71, "250 K": 4.51, "300 K": 5.31, "400 K": 6.89, "500 K": 8.47, "600 K": 10.1}}, "thermopower": {"method": "The same Kubo–Greenwood sums, in r²SCAN without spin, by our plane-wave PAW DFT code.", "known_error": "It isn't converged in the mesh or the broadening, and halving or doubling that flipped its sign in about a third of 270 alloys. In three papers' nine glasses, eight of them based on Ca or Ga, its sign was right, and its root-mean-square error was 4 µV/K, against 6 for guessing zero. It didn't follow their changes with composition.", "at_300_k_microvolt_per_k": 2.1, "its_standard_error_over_the_cells": 2.0, "at_other_broadenings_microvolt_per_k": {"0.05 eV": 2.5, "0.2 eV": 2.2}}, "density_of_states": {"method": "Our sums over the same levels, in r²SCAN without spin, by our plane-wave PAW DFT code, each broadened by exp(−x²/s²) with s = 0.15 eV, and counting both spins.", "known_error": "It wasn't checked against measurements. A measured Sommerfeld coefficient is larger than the bare one, by the electrons' coupling to vibrations and spins.", "at_the_fermi_level_per_ev_and_atom": 0.55, "bare_sommerfeld_coefficient_mj_per_k2_and_mole_of_atoms": 1.3, "by_depth_below_the_fermi_level_per_ev_and_atom": {"0.5 eV": 0.56, "1 eV": 0.51, "1.5 eV": 0.51, "2 eV": 0.88, "2.5 eV": 2.88, "3 eV": 2.98, "3.5 eV": 2.9, "4 eV": 2.96, "4.5 eV": 1.87, "5 eV": 0.92, "5.5 eV": 0.41, "6 eV": 0.24, "6.5 eV": 0.16, "7 eV": 0.15, "7.5 eV": 0.1, "8 eV": 0.07}}, "thermodynamics": {"method": "Our harmonic sums over the modes of cells 1 and 2, in r²SCAN without spin, by our plane-wave PAW DFT code, at constant volume and with no part for electrons or spins.", "known_error": "They weren't checked against measurements. They leave out anharmonicity, expansion, the glass transition and the configurational entropy.", "heat_capacity_j_per_g_k": {"100 K": 0.236, "150 K": 0.291, "200 K": 0.316, "250 K": 0.329, "300 K": 0.336, "400 K": 0.344, "500 K": 0.347, "600 K": 0.349}, "vibrational_entropy_at_300_k_j_per_k_and_mole_of_atoms": 35.4, "zero_point_energy_mev_per_atom": 28.8}, "run_times": ["r²SCAN ground state and Kubo–Greenwood sums in our DFT code, 6 runs (99 to 101 atoms): 247 to 296 s each on 16 vCPUs (AMD EPYC).", "r²SCAN relaxation, perturbation theory and Allen–Feldman sums in our DFT code, 2 runs (99 to 101 atoms): 945 to 979 s each on 16 vCPUs (AMD EPYC)."]}